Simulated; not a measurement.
{"material": "amorphous SiO₂/largely crystalline HfO₂ with an oxide layer of Ba, at 10.9×10¹⁴ cations/cm²", "family": "thinner and thicker dipole layers between amorphous silica and largely crystalline hafnia", "design": {"dopant": "Ba", "codopant": null, "share": 50, "cations": 12}, "added_cations_1e14_per_cm2": {"Ba": 10.88}, "method": "Learned potentials made this structure. NEP89 quenched the two films, and PET-MAD relaxed them, and then, with every mass set to 25 u, melted the middle of the stack at 5000 K, held it at 3200 K for 4.5 ps, cooled it to 1400 K in 9 ps and then to 100 K, and relaxed it. r²SCAN at 500 eV (PAW, Γ point, dipole correction) then relaxed it for up to 12 steps, towards 0.12 eV/Å. Atoms tagged 0 stayed where the potentials put them, and those tagged 2 moved as one body. The undoped stacks' and crystalline oxides' values were calculated beforehand in the DFT code, with the same PAW files. A threshold shift is the vacuum step of a blank, which is the same stack with a layer of HfO₂, less this stack's. The blank's layer has as many cations as this one. What HSE06 adds to the blank is taken from a blank with eight. No cell was tested for whether bonds still join the silica to the hafnia.", "check_against_measurements": "At this dose the method failed its check. With La, Al and Y, mean shifts from the blank were 0.37 V off, where predicting no shift gives 0.29, though the three came out in the measured order. From the stack with no layer, which wasn't the check's zero, they were 0.20 V off. The measured values were interpolated or scaled from other doses, and the other elements and quantities are unchecked at this one. No measured shift was compared for Ba.", "limits": "There is no silicon channel, gate metal or fixed charge, and the layer was put at the interface by hand. The potentials have no explicit long-range electrostatics. PET-MAD's energies favour large dipoles more than r²SCAN's do, so it probably exaggerates differences between layers. The slab's free faces can set its gap. The melt's height is fixed by an assumed volume for each oxide, which the added thickness mostly repeats.", "note": "This is one small glass. Its step scatters from glass to glass by 0.6 to 1.2 V, depending on the layer, so only the mean of many is a prediction. A state's shares are as the DFT code divides it among the atoms, and another division would give other shares.", "zero_of_the_shifts": "The blank only adds HfO₂ to HfO₂, which should shift nothing, yet its vacuum step lies 0.41 ± 0.05 V from that of the stack with no layer, for an unknown cause. So the zero of these shifts is unsure by about that much, and those from the blank were mostly more negative than the measured ones.", "threshold_shift_of_all_cells_V": {"mean": -1.905, "standard_error": 0.092, "cells": 128, "mean_from_the_stack_with_no_layer": -1.495}, "r2SCAN": {"vacuum_step_hafnia_less_silica_eV": 1.274, "slab_gap_eV": 2.191, "highest_filled_state_shares": {"O": 0.88, "Si": 0.0, "Hf": 0.0, "Ba": 0.12}, "lowest_empty_state_shares": {"O": 0.62, "Si": 0.35, "Hf": 0.0, "Ba": 0.02}, "threshold_shift_V": -2.947, "largest_force_left_eV_per_angstrom": 0.56, "dopants": {"Ba": {"effective_coordination_number": 5.08, "oxygen_bond_angstrom": 2.656, "share_of_its_oxygens_on_Si": 0.62, "share_of_its_oxygens_on_Hf": 0.41}}, "Si_O_Si_bridges": 40, "oxygens_on_one_Si": 15, "O_O_bonds": 0}, "structure_from_the_learned_potentials": {"cell_angstrom": [10.5, 10.5, 31.0], "elements": "O O O O O Si Si O Si Si Si Si O O O O O O Si O O O Si O Si Si O Si Si O O O O O O Si O O O O Si O O O O Si Si Si O O O Si Si Si O O O O O O O Si O O O Si O O Si Si O O Hf O O O Hf Hf O O O O Hf O O Hf O O Hf O Hf O O O Hf O O O O O Hf Hf O O O O O O O Hf O O O O O O O Hf Hf Hf Hf O O O O O Hf O O Hf Hf O O Hf Hf O O Hf Hf O Hf Hf O O Ba Ba Ba O Ba Ba O O O O Ba O Ba O Ba O Ba Ba Ba O O O Ba O", "tags": "000111011101001011000011101100111010001100010100101011000010011110001111122112112121112111222211122221122222211211121122211122222212112112111221111111111111111111111111", "positions_angstrom": [[0.65, 7.372, 8.492], [7.923, 1.244, 8.721], [8.606, 9.774, 5.708], [1.17, 8.651, 16.646], [2.893, 0.128, 10.924], [7.378, 7.61, 9.537], [7.054, 9.508, 6.151], [6.157, 8.104, 10.28], [8.01, 2.856, 9.138], [9.137, 8.418, 13.583], [3.577, 5.791, 7.083], [3.182, 1.403, 12.045], [9.646, 9.429, 8.016], [1.666, 3.479, 5.156], [8.886, 7.892, 9.988], [0.365, 2.667, 7.254], [8.464, 3.046, 13.641], [4.309, 5.341, 13.461], [6.63, 6.561, 6.886], [2.725, 1.775, 6.778], [2.504, 6.864, 6.484], [7.392, 6.573, 8.331], [1.464, 7.422, 17.671], [0.519, 9.388, 10.269], [7.463, 6.989, 14.571], [6.426, 0.661, 8.458], [5.502, 0.718, 9.766], [9.079, 4.495, 13.997], [10.016, 9.482, 6.448], [9.395, 3.806, 5.383], [9.244, 3.054, 10.104], [7.734, 5.473, 14.037], [3.779, 2.884, 9.247], [0.58, 0.2, 6.265], [4.597, 2.179, 11.587], [1.262, 1.297, 7.267], [8.175, 3.65, 7.696], [7.003, 2.709, 5.457], [6.503, 3.136, 9.839], [3.614, 8.001, 13.172], [0.353, 3.848, 6.107], [1.536, 0.612, 8.696], [5.041, 6.431, 7.175], [1.858, 6.042, 13.155], [3.737, 4.37, 6.337], [2.544, 6.723, 9.891], [5.783, 1.675, 5.766], [3.136, 2.977, 5.772], [10.032, 5.002, 12.683], [4.432, 2.27, 5.039], [1.521, 5.901, 17.124], [7.929, 3.869, 6.11], [3.442, 6.462, 12.786], [2.024, 9.894, 9.804], [6.676, 9.743, 7.724], [6.801, 7.912, 5.981], [5.627, 1.62, 7.401], [6.175, 0.134, 5.324], [8.949, 7.641, 15.057], [0.434, 5.36, 6.724], [0.163, 8.031, 6.031], [10.18, 8.496, 9.213], [2.726, 8.379, 9.521], [7.556, 7.986, 13.186], [3.57, 6.349, 11.069], [0.928, 6.899, 6.937], [2.892, 5.455, 8.514], [7.207, 5.324, 5.999], [5.033, 2.357, 9.998], [0.517, 6.244, 12.303], [1.863, 2.301, 12.01], [1.074, 6.28, 10.689], [10.172, 2.449, 20.387], [1.58, 0.181, 23.948], [10.324, 8.286, 25.958], [5.505, 3.701, 20.839], [6.684, 7.707, 20.537], [3.327, 1.598, 24.431], [7.114, 7.088, 18.671], [10.336, 1.424, 22.246], [6.828, 0.228, 25.903], [1.572, 9.279, 20.242], [10.325, 6.846, 24.434], [6.7, 0.329, 17.038], [5.107, 1.162, 20.15], [7.006, 2.413, 20.3], [5.075, 7.961, 24.144], [3.367, 9.364, 21.968], [1.646, 0.112, 21.837], [5.143, 3.102, 16.007], [5.076, 9.434, 25.533], [8.587, 5.433, 23.949], [3.326, 0.229, 25.904], [8.573, 7.959, 24.147], [3.598, 2.558, 20.498], [3.446, 1.359, 22.29], [8.554, 0.922, 20.191], [6.822, 8.287, 25.961], [5.076, 2.712, 24.141], [6.828, 5.477, 25.903], [5.076, 4.184, 25.532], [1.534, 5.354, 21.851], [1.699, 6.662, 20.392], [10.329, 5.478, 25.908], [3.326, 5.479, 25.906], [3.327, 8.289, 25.959], [8.587, 0.181, 23.949], [1.578, 5.431, 23.949], [10.328, 0.227, 25.906], [0.053, 7.953, 20.724], [8.528, 3.616, 20.471], [8.576, 2.71, 24.146], [3.185, 4.137, 21.701], [4.831, 6.438, 20.188], [3.348, 6.653, 22.313], [1.576, 7.959, 24.148], [6.629, 6.491, 22.149], [3.312, 7.925, 20.474], [3.325, 6.849, 24.433], [6.824, 6.848, 24.434], [1.576, 9.434, 25.534], [6.794, 9.268, 22.02], [10.264, 2.442, 18.399], [1.741, 1.549, 20.365], [5.081, 0.185, 23.948], [10.328, 3.037, 25.956], [8.577, 9.433, 25.533], [6.824, 3.038, 25.957], [1.579, 2.71, 24.144], [1.579, 4.183, 25.533], [8.544, 10.309, 21.864], [3.328, 3.037, 25.958], [10.396, 9.433, 22.109], [4.95, 5.324, 21.866], [6.825, 1.6, 24.433], [10.439, 6.653, 22.265], [6.718, 2.884, 18.38], [8.58, 4.183, 25.533], [5.126, 10.431, 21.791], [6.849, 1.336, 22.236], [5.221, 1.725, 17.378], [10.328, 1.596, 24.432], [5.077, 5.434, 23.947], [0.621, 4.163, 20.62], [5.001, 8.786, 17.167], [1.96, 3.81, 15.465], [9.855, 1.559, 12.221], [3.721, 2.857, 18.537], [5.786, 3.442, 13.666], [8.877, 1.943, 16.259], [10.248, 7.629, 12.657], [3.83, 0.413, 16.815], [6.3, 7.172, 15.587], [0.76, 1.528, 15.51], [9.729, 5.028, 18.267], [8.62, 8.572, 20.407], [1.759, 9.88, 14.57], [3.642, 0.706, 13.385], [1.648, 0.576, 17.93], [9.457, 9.952, 13.616], [1.438, 3.564, 9.804], [5.374, 9.445, 12.32], [5.32, 5.101, 17.944], [5.129, 8.974, 20.109], [0.058, 7.516, 18.641], [2.919, 7.815, 18.402], [8.567, 8.882, 17.62], [9.822, 4.464, 15.404]]}, "structure_after_r2SCAN": {"cell_angstrom": [10.5, 10.5, 31.0], "elements": "O O O O O Si Si O Si Si Si Si O O O O O O Si O O O Si O Si Si O Si Si O O O O O O Si O O O O Si O O O O Si Si Si O O O Si Si Si O O O O O O O Si O O O Si O O Si Si O O Hf O O O Hf Hf O O O O Hf O O Hf O O Hf O Hf O O O Hf O O O O O Hf Hf O O O O O O O Hf O O O O O O O Hf Hf Hf Hf O O O O O Hf O O Hf Hf O O Hf Hf O O Hf Hf O Hf Hf O O Ba Ba Ba O Ba Ba O O O O Ba O Ba O Ba O Ba Ba Ba O O O Ba O", "tags": "000111011101001011000011101100111010001100010100101011000010011110001111122112112121112111222211122221122222211211121122211122222212112112111221111111111111111111111111", "positions_angstrom": [[0.65, 7.372, 8.492], [7.923, 1.244, 8.721], [8.606, 9.774, 5.708], [1.936, 8.466, 16.176], [2.93, 0.151, 10.899], [7.414, 7.588, 9.575], [7.054, 9.508, 6.151], [6.237, 8.234, 10.281], [8.083, 2.842, 9.151], [9.415, 8.355, 13.196], [3.577, 5.791, 7.083], [3.389, 1.371, 12.039], [9.646, 9.429, 8.016], [1.666, 3.479, 5.156], [8.941, 7.85, 9.972], [0.365, 2.667, 7.254], [8.756, 3.158, 13.775], [5.061, 5.723, 13.101], [6.63, 6.561, 6.886], [2.725, 1.775, 6.778], [2.504, 6.864, 6.484], [7.392, 6.573, 8.331], [2.112, 7.394, 17.388], [0.585, 9.365, 10.26], [7.738, 7.086, 14.312], [6.426, 0.661, 8.458], [5.53, 0.743, 9.766], [9.45, 4.566, 14.131], [10.016, 9.482, 6.448], [9.395, 3.806, 5.383], [9.347, 3.058, 10.066], [8.076, 5.496, 14.306], [3.868, 2.914, 9.268], [0.58, 0.2, 6.265], [4.776, 2.193, 11.602], [1.262, 1.297, 7.267], [8.175, 3.65, 7.696], [7.003, 2.709, 5.457], [6.592, 3.163, 9.854], [3.771, 8.103, 12.797], [0.353, 3.848, 6.107], [1.536, 0.612, 8.696], [5.041, 6.431, 7.175], [2.373, 5.899, 12.998], [3.737, 4.37, 6.337], [2.683, 6.711, 9.817], [5.783, 1.675, 5.766], [3.136, 2.977, 5.772], [10.36, 5.051, 12.78], [4.432, 2.27, 5.039], [2.128, 5.823, 17.051], [7.929, 3.869, 6.11], [3.862, 6.535, 12.517], [2.084, 9.881, 9.795], [6.676, 9.743, 7.724], [6.801, 7.912, 5.981], [5.627, 1.62, 7.401], [6.175, 0.134, 5.324], [9.166, 7.872, 14.786], [0.434, 5.36, 6.724], [0.163, 8.031, 6.031], [10.211, 8.506, 9.218], [2.773, 8.378, 9.429], [7.987, 7.635, 12.717], [3.854, 6.336, 10.828], [0.928, 6.899, 6.937], [2.892, 5.455, 8.514], [7.207, 5.324, 5.999], [5.13, 2.388, 10.013], [0.948, 6.176, 12.324], [2.152, 2.364, 12.036], [1.298, 6.223, 10.666], [10.858, 2.559, 20.004], [2.225, 0.335, 23.596], [10.97, 8.44, 25.606], [6.155, 3.829, 20.581], [7.29, 7.865, 20.201], [3.973, 1.752, 24.08], [7.726, 7.23, 18.298], [10.972, 1.565, 21.863], [7.474, 0.382, 25.551], [2.217, 9.38, 19.946], [10.971, 7.0, 24.083], [7.09, 0.537, 16.769], [5.701, 1.362, 19.73], [7.629, 2.588, 19.975], [5.721, 8.115, 23.793], [4.016, 9.513, 21.649], [2.282, 0.243, 21.509], [5.463, 3.246, 15.784], [5.722, 9.588, 25.181], [9.233, 5.586, 23.597], [3.972, 0.382, 25.553], [9.219, 8.112, 23.795], [4.169, 2.736, 20.194], [4.08, 1.508, 21.931], [9.204, 1.066, 19.774], [7.468, 8.441, 25.609], [5.722, 2.866, 23.789], [7.473, 5.631, 25.552], [5.722, 4.338, 25.18], [2.162, 5.501, 21.524], [2.297, 6.784, 20.047], [10.975, 5.631, 25.556], [3.972, 5.633, 25.554], [3.973, 8.442, 25.607], [9.233, 0.335, 23.597], [2.224, 5.585, 23.597], [10.974, 0.38, 25.554], [0.665, 8.087, 20.404], [9.193, 3.744, 20.061], [9.222, 2.864, 23.794], [3.828, 4.305, 21.392], [5.48, 6.592, 19.863], [3.98, 6.807, 21.957], [2.221, 8.113, 23.796], [7.277, 6.648, 21.791], [3.937, 8.042, 20.198], [3.97, 7.003, 24.082], [7.47, 7.002, 24.083], [2.222, 9.588, 25.182], [7.418, 9.431, 21.643], [11.069, 2.626, 18.0], [2.379, 1.622, 19.976], [5.727, 0.339, 23.596], [10.974, 3.191, 25.604], [9.222, 9.586, 25.182], [7.47, 3.192, 25.606], [2.225, 2.863, 23.792], [2.224, 4.337, 25.181], [9.176, 10.47, 21.506], [3.974, 3.191, 25.606], [11.016, 9.574, 21.764], [5.601, 5.47, 21.544], [7.471, 1.754, 24.081], [11.058, 6.783, 21.915], [7.275, 3.113, 18.058], [9.225, 4.337, 25.181], [5.746, 10.604, 21.42], [7.496, 1.483, 21.839], [5.664, 1.944, 17.239], [10.973, 1.75, 24.08], [5.723, 5.588, 23.595], [1.265, 4.253, 20.348], [5.458, 9.044, 16.901], [2.344, 3.422, 16.051], [10.25, 1.666, 12.548], [4.251, 3.251, 18.286], [6.137, 3.586, 13.471], [9.189, 2.06, 16.28], [10.785, 7.622, 12.654], [4.185, 0.695, 16.825], [6.46, 7.599, 15.046], [0.803, 1.196, 15.125], [10.158, 5.254, 18.106], [9.239, 8.718, 20.05], [1.885, 9.588, 14.062], [3.862, 0.599, 13.329], [1.977, 0.258, 17.658], [9.478, 9.895, 12.978], [1.508, 3.534, 9.878], [5.793, 9.432, 12.583], [5.673, 5.347, 17.58], [5.73, 9.137, 19.761], [0.688, 7.735, 18.279], [3.536, 7.875, 18.11], [9.088, 9.038, 17.337], [10.282, 4.521, 15.475]]}, "run_times": ["melt and quench of 2 cells with the learned potential PET-MAD, 64 runs (168 atoms): 2,013 to 5,289 s each on 4 vCPUs (AMD EPYC, Intel Xeon).", "r²SCAN relaxation, 127 runs (168 atoms): 137 to 1,746 s each on 16 vCPUs (AMD EPYC, Intel Xeon).", "HSE06 single point, 4 runs (168 atoms): 495 to 1,125 s each on 16 vCPUs (AMD EPYC, Intel Xeon).", "r²SCAN relaxation (168 atoms): 643 s on 16 vCPUs (AMD EPYC)."]}